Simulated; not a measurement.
{"formula": "Na2CeGeTe4", "space_group": "P2/m", "property": "refractive index and optical absorption", "method": {"name": "r²SCAN+rVV10 by independent particles, moved to HSE06's gap, without excitons, local fields, phonons or spin–orbit coupling", "program": "dft", "known_error": "In our tests on 54 crystals with direct gaps over 1.2 eV, it missed the refractive index measured below the gap by 3% on average, while Abbe numbers were about a quarter too high, and absorption near the edge was often only half the measured."}, "notes": ["The onsets share the error of HSE06's gap. In our three tests on gaps that end in an empty f level, HSE06 without spin–orbit coupling lay 0 to 1.1 eV above the measured optical gap.", "Coordinates of k are in the reciprocal axes of the conventional cell.", "The remaining notes are on the crystal's structure and ground state.", "r²SCAN leaves the 4f electron of trivalent Ce at the Fermi level, which can make an insulator a metal. A partly filled 4f shell has several states in r²SCAN, and a calculation can end in one that is up to 0.1 eV per atom above the lowest."], "caution": "Some of these results are doubtful; see the notes after them.", "values": {"refractive_index_at_long_wavelengths": 3.31, "electronic_permittivity": 11.0, "refractive_index_at_589_nm": 3.2, "refractive_index_at_589_nm_by_polarisation": {"at 49° from c": 3.05, "at 30° from a": 3.19, "along b": 3.36}, "birefringence_at_long_wavelengths": 0.611, "birefringence_at_589_nm": 0.312, "abbe_number": null, "onset_of_direct_absorption_at_1_per_μm_eV": 0.93, "onset_above_band_gap_eV": 0.12, "onset_of_direct_absorption_at_10_per_μm_eV": 1.35, "direct_absorption_at_589_nm_per_μm": 21, "efficiency_of_an_ideal_solar_cell_0.5_μm_thick_by_direct_absorption_percent": 24.3}, "structure": {"cell": {"a": 7.656, "b": 4.414, "c": 7.688, "beta": 108.82}, "sites": [["Na", "1a", 0, 0, 0], ["Na", "1e", 0.5, 0.5, 0], ["Ce", "1f", 0, 0.5, 0.5], ["Ge", "1g", 0.5, 0, 0.5], ["Te", "2m", 0.2514, 0, 0.7322], ["Te", "2n", 0.2615, 0.5, 0.2745]], "relaxed_in": "r²SCAN+rVV10", "starting_structure": "a calculated one from the Alexandria database"}, "ground_state": {"method": "r²SCAN+rVV10", "program": "dft", "energy_above_hull_meV_per_atom": 83, "magnetic_order": "none"}, "notes_on_the_results": {"notes": ["Every transition is moved up by 0.45 eV, which makes the least direct gap 0.84 eV, as in HSE06. The band gap in HSE06 is 0.81 eV, and without phonons nothing is absorbed between the two.", "The transition across r²SCAN+rVV10's least direct gap, at the zone-boundary point k = (0, 0.5, 0), is forbidden or nearly so: its Kane energy 2|p|²/m is under 0.01 eV. The first transition at that point whose mean Kane energy is 1 eV or more lies 1.96 eV higher.", "Some polarisation reaches 1 per μm at 0.86 eV, and at 1.02 eV all of them do, a spread of 0.16 eV. The first polarisation lies along b and the last at 13° from a, 90° apart.", "Up to 8 eV, the mean ε₂, smoothed by 0.1 eV, has peaks of 6.3 at 2.0 eV, 14 at 3.1 eV, 14 at 4.2 eV and 7.3 at 5.7 eV.", "Light of 589 nm lies above the direct gap, so the index there is the real part of a complex one, which we haven't tested and which can change fast with the wavelength. The mean index doesn't rise from 656 nm to 486, where it is 3.43 and 3.33, so it has no Abbe number.", "Sunlight (AM1.5G) offers 53.8 mA/cm² above the band gap of 0.81 eV, of which a film 500 nm thick on a mirror, with no reflection at its front, absorbs 50.3. With only the radiative loss of a perfect absorber with that gap, a film's efficiency would be 24.3%. That is as uncertain as the absorption near the edge.", "The shift exceeds the gap that it corrects, so the strength of the absorption near the edge is uncertain. If p, d or f levels of Te form a band edge, spin–orbit coupling mixes them, which can brighten a weak or forbidden transition, though not one that parity forbids, and can shrink the spread between polarisations. r²SCAN+rVV10 misplaces the f levels of Ce, so the transitions from or to them are unreliable.", "Spin–orbit coupling, which is left out, narrows the least direct gap by 0.14 eV, and may move the onsets by as much.", "The remaining notes are on the crystal's structure and ground state.", "In r²SCAN+rVV10, a gap as narrow as this crystal's is often half the real one, or less.", "Its Ce comes out tetravalent, with no moment, which is doubtful in a compound without N, O, F or Cl: in our tests Ce was trivalent in all 30 such compounds that had a gap and a measured structure, though most of their formulas ask for that. So the real crystal, if it exists, may have moments on Ce, and then a narrower gap or none, whatever the method's usual error."]}, "run_times": {"this_property": ["HSE06 single point with band energies (8 atoms, 54 k-points, bands at 8 k-points): 5.4 min on 16 vCPUs (Intel Xeon).", "HSE06 single point (8 atoms, 54 k-points): 88 s on 16 vCPUs (Intel Xeon).", "r²SCAN+rVV10 single point with independent-particle optics (8 atoms, 120 k-points, 60-point k-mesh for the optics, 110 bands, k·p interpolation between the k-points): 1.9 min on 4 vCPUs (Intel Xeon).", "r²SCAN+rVV10 single point with independent-particle optics (8 atoms, 120 k-points, 1 k-point for the optics, 24 empty bands): 80 s on 4 vCPUs (Intel Xeon).", "Together these used 2.0 vCPU-hours."]}}